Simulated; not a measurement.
{"material": "Pb on CdZnTe₂(001)", "family": "semiconductors under one contact", "design": {"semiconductor": "CdZnTe2", "face": "(001)", "contact": "Pb"}, "name": "Pb on CdZnTe₂(001)", "semiconductor": "CdZnTe2", "semiconductor_face": "(001)", "contact": "Pb", "contact_structure": "fcc", "contact_space_group": "Fm-3m", "spin": "none, so any magnetic order is left out", "terminating_element": null, "segregated_element": null, "method": "Periodic cells of alternating semiconductor and contact, each with two interfaces and its own orientation of the contact, which takes the strain. The learned potential PET-MAD chose each cell's endings and arrangement. Our DFT code then relaxed all but the semiconductor's middle in r²SCAN (PAW, 480 eV). A barrier joins r²SCAN's Fermi level to the bulk's HSE06 band edges through the electrostatic potential in that middle, with spin–orbit coupling in the valence edge. It and the interface energy are means of the cell's two interfaces. The interface energy is against the bulk semiconductor and the strained contact, whose strain energy is the learned potential's, at the chemical potentials given, which are in the middle of any range that is left free, and against the pure element for any added atoms. That with no reservoir has each cell at the potentials that favour it least, of those that the two crystals allow with the difference between the two mixed elements held as given. A relaxation has settled once its forces are under 0.12 eV/Å and the next step promises under 0.03 eV, or once they are under 0.35 eV/Å and two steps have gained under 0.03 eV.", "check_against_measurements": {"summary": "The calculated electron barriers were compared with 84 published values, for cleanly laid metals and a few silicides on 16 semiconductors, and their difference between two semiconductors under one contact was 0.42 eV off (root mean square), or 0.38 eV without two partly finished cases. Diamond, SiC, GaN and ZnO were then set aside, as their barriers had been 0.6 to 1.2 eV off in separate checks of changing the contact, and on the other eleven it was 0.30 eV off, against 0.58 eV for predicting none, with barriers that were 0.16 eV too low on average, and nearly 0.4 eV on ZnS, ZnTe and CdTe. The difference between two contacts on one III–V crystal was worse than predicting none, and so was that between two nitrides or other such compounds on Si or Ge. On Ge, counting a later comparison, six of the seven contacts that were calculated under 0.35 eV measure 0.49 to 0.60. The ordered alloys, InAs, GaSb, AlSb, AlP, BP, BAs, BeTe, CdSe, the polar faces of CdS, compound contacts on any of these but Si and Ge, hole barriers, interface energies and the effect of changing the face are unchecked.", "properties": {"electron barrier": {"bar": "missed, with an error in a change of 0.42 eV, against a bar of 0.40 and 1.50 for predicting no change, once two partly finished cases are counted", "least_change_taken_as_resolved": "0.45 eV"}}, "failed": {"a barrier's change between two contacts on one III–V crystal": "an error in a change of 0.22 eV, against a bar of 0.40 and 0.17 for predicting no change", "a barrier's change between two nitrides or other such compounds on Si or Ge": "an error in a change of 0.36 eV, against a bar of 0.40 and 0.26 for predicting no change"}}, "notes": ["every interface is clean and at 0 K; the search lets the outer 3 to 4 Å of each crystal mix, which for a reactive metal can take up most or all of the contact, as that may be only 11 Å thick", "the search is short and can miss the lowest arrangement, and the barriers have no image lowering or band bending", "the k-mesh is shifted to leave out the zone's centre, so states at a band's very edge aren't sampled; a negative barrier means that the Fermi level lies in the band, and its size is rough", "VASP supplied the band edges' small steps from the k-mesh to the true extrema, and the spin–orbit shift", "the two mixed elements' chemical potentials differ as the energies of formation of CdTe and ZnTe do, or as nearly as the contact allows", "CdZnTe₂ is an ordered crystal, which stands for the alloy with equal parts", "a parent compound's calculated gap is 0.2 to 0.4 eV too narrow, so this crystal's is probably narrower than the real alloy's"], "caution": "Some of these results are doubtful; see the notes after them.", "electron_barrier_eV": 0.67, "hole_barrier_eV": 0.81, "hse06_band_gap_eV": 1.48, "interface_energy_J_per_m2": 0.28, "interface_energy_with_no_reservoir_J_per_m2": 0.63, "values_are": "means over the cells", "cells_without_a_result": 0, "barrier_standard_error_eV": 0.07, "barrier_standard_error_is": "from the 0.14 eV by which such a contact's cells usually scatter", "chemical_potentials_against_the_elements_eV": {"Cd": -0.56, "Zn": -0.56, "Te": -0.56, "Pb": 0.0}, "cells": [{"contact_face": "(111)", "contact_strains_percent": [3.2, -0.7], "area_angstrom2": 99.8, "formula": "Cd20Pb38Te48Zn20", "electron_barrier_eV": 0.67, "hole_barrier_eV": 0.81, "interface_energy_J_per_m2": 0.25, "k_mesh": [4, 2, 1], "largest_force_eV_per_angstrom": 0.042, "relaxation_settled": true, "thickest_mixed_layer_angstrom": 1.2, "contact_atoms": 38, "contact_atoms_over_3.6_angstrom_from_the_semiconductors": 18, "structure_from_the_learned_potential": {"lattice_angstrom": [[4.468, 4.468, 0.0], [-13.403, 8.936, 0.0], [5.198, -0.731, 41.852]], "species": ["Pb", "Pb", "Pb", "Pb", "Pb", "Pb", "Pb", "Pb", "Pb", "Pb", "Te", "Pb", "Pb", "Pb", "Pb", "Pb", "Te", "Te", "Te", "Te", "Te", "Cd", "Cd", "Cd", "Cd", "Cd", "Te", "Te", "Te", "Te", "Te", "Zn", "Zn", "Zn", "Zn", "Zn", "Te", "Te", "Te", "Te", "Te", "Cd", "Cd", "Cd", "Cd", "Cd", "Te", "Te", "Te", "Te", "Te", "Zn", "Zn", "Zn", "Zn", "Zn", "Te", "Te", "Te", "Te", "Te", "Cd", "Cd", "Cd", "Cd", "Cd", "Te", "Te", "Te", "Te", "Te", "Zn", "Zn", "Zn", "Zn", "Zn", "Te", "Te", "Te", "Te", "Te", "Cd", "Cd", "Cd", "Cd", "Cd", "Te", "Te", "Te", "Te", "Te", "Zn", "Zn", "Zn", "Zn", "Zn", "Te", "Te", "Te", "Te", "Te", "Pb", "Pb", "Pb", "Pb", "Pb", "Te", "Te", "Pb", "Pb", "Pb", "Pb", "Pb", "Pb", "Pb", "Pb", "Pb", "Pb", "Pb", "Pb", "Pb", "Pb", "Pb", "Pb", "Pb", "Pb"], "cartesian_positions_angstrom": [[-7.964, 6.527, -18.102], [-9.34, 12.42, -17.96], [-5.665, 4.166, -18.222], [-4.522, 7.434, -18.192], [0.597, 2.613, -17.982], [-6.95, 9.871, -18.015], [-2.238, 4.873, -18.076], [-10.445, 9.088, -18.039], [1.716, 5.981, -17.948], [-9.95, 7.046, -15.529], [-0.531, 6.546, -15.769], [-8.827, 13.575, -14.694], [-8.66, 10.263, -15.169], [-4.476, 8.583, -14.735], [-4.364, 5.074, -14.784], [-0.031, 3.739, -14.615], [2.247, 4.42, -12.725], [-10.962, 8.953, -12.796], [-6.799, 8.955, -12.839], [-6.65, 4.548, -12.789], [-2.266, 4.426, -12.673], [-6.668, 11.176, -11.08], [-2.185, 6.77, -11.052], [2.256, 2.156, -10.986], [-6.757, 6.789, -11.034], [-2.3, 2.178, -10.96], [-8.894, 11.165, -9.312], [-4.465, 6.72, -9.357], [-0.011, 2.219, -9.312], [-0.034, 6.698, -9.255], [-8.95, 6.705, -9.293], [-8.933, 8.94, -7.83], [-4.468, 4.505, -7.834], [-4.467, 8.931, -7.838], [0.004, -0.014, -7.832], [-0.003, 4.442, -7.818], [-11.169, 8.936, -6.376], [-2.234, 8.936, -6.376], [-6.702, 8.936, -6.376], [2.234, 4.468, -6.376], [-2.234, 4.468, -6.376], [-6.702, 11.169, -4.653], [-2.234, 6.702, -4.653], [-6.702, 6.702, -4.653], [-11.169, 11.169, -4.653], [-2.234, 2.234, -4.653], [-8.936, 6.702, -2.929], [0.0, 6.702, -2.929], [-4.468, 6.702, -2.929], [-8.936, 11.169, -2.929], [0.0, 2.234, -2.929], [-8.936, 8.936, -1.464], [-4.468, 4.468, -1.464], [-4.468, 8.936, -1.464], [0.0, 0.0, -1.464], [0.0, 4.468, -1.464], [-11.169, 8.936, 0.0], [-2.234, 8.936, 0.0], [-6.702, 8.936, 0.0], [2.234, 4.468, 0.0], [-2.234, 4.468, 0.0], [-6.702, 11.169, 1.724], [-2.234, 6.702, 1.724], [-6.702, 6.702, 1.724], [-11.169, 11.169, 1.724], [-2.234, 2.234, 1.724], [-8.936, 6.702, 3.447], [0.0, 6.702, 3.447], [-4.468, 6.702, 3.447], [-8.936, 11.169, 3.447], [0.0, 2.234, 3.447], [-8.936, 8.936, 4.912], [-4.468, 4.468, 4.912], [-4.468, 8.936, 4.912], [0.0, 0.0, 4.912], [0.0, 4.468, 4.912], [-11.169, 8.936, 6.376], [-2.234, 8.936, 6.376], [-6.702, 8.936, 6.376], [2.234, 4.468, 6.376], [-2.234, 4.468, 6.376], [-6.722, 11.17, 8.092], [-2.206, 6.699, 8.088], [-6.658, 6.706, 8.079], [-11.144, 11.172, 8.089], [-2.277, 2.231, 8.095], [-0.004, 2.239, 9.782], [-4.443, 6.7, 9.827], [-8.919, 6.733, 9.791], [-0.018, 6.636, 9.868], [-8.935, 11.152, 9.877], [-0.037, 0.05, 11.24], [-4.406, 8.978, 11.203], [-0.068, 4.378, 11.354], [-4.417, 4.444, 11.265], [-8.955, 8.896, 11.319], [2.227, 4.534, 12.748], [-6.615, 8.927, 12.699], [-2.311, 4.273, 12.833], [-11.232, 8.921, 12.788], [-2.204, 8.908, 12.734], [-5.966, 6.684, 14.678], [-7.068, 11.085, 14.811], [-3.397, 1.986, 15.037], [-10.702, 11.258, 14.725], [-2.291, 6.61, 14.748], [-8.749, 7.343, 15.814], [0.027, 3.22, 15.794], [1.535, 4.946, 18.132], [-8.021, 5.267, 18.184], [0.329, 1.304, 18.239], [-6.95, 9.033, 18.304], [-2.403, 3.978, 18.078], [-4.686, 6.405, 18.091], [-1.143, 7.325, 18.031], [-9.522, 11.284, 18.266], [-10.683, 7.94, 18.385], [-6.659, 6.79, 20.972], [-3.244, 7.668, 20.988], [-8.989, 9.364, 20.992], [-5.582, 10.423, 21.088], [1.767, 2.744, 20.912], [-12.667, 8.353, 21.261], [-0.689, 5.313, 20.743], [-1.712, 1.89, 21.01], [-4.255, 4.306, 20.892]]}, "structure_relaxed_in_r2scan": {"lattice_angstrom": [[4.468, 4.468, 0.0], [-13.403, 8.936, 0.0], [5.292, -0.723, 41.854]], "species": ["Pb", "Pb", "Pb", "Pb", "Pb", "Pb", "Pb", "Pb", "Pb", "Pb", "Te", "Pb", "Pb", "Pb", "Pb", "Pb", "Te", "Te", "Te", "Te", "Te", "Cd", "Cd", "Cd", "Cd", "Cd", "Te", "Te", "Te", "Te", "Te", "Zn", "Zn", "Zn", "Zn", "Zn", "Te", "Te", "Te", "Te", "Te", "Cd", "Cd", "Cd", "Cd", "Cd", "Te", "Te", "Te", "Te", "Te", "Zn", "Zn", "Zn", "Zn", "Zn", "Te", "Te", "Te", "Te", "Te", "Cd", "Cd", "Cd", "Cd", "Cd", "Te", "Te", "Te", "Te", "Te", "Zn", "Zn", "Zn", "Zn", "Zn", "Te", "Te", "Te", "Te", "Te", "Cd", "Cd", "Cd", "Cd", "Cd", "Te", "Te", "Te", "Te", "Te", "Zn", "Zn", "Zn", "Zn", "Zn", "Te", "Te", "Te", "Te", "Te", "Pb", "Pb", "Pb", "Pb", "Pb", "Te", "Te", "Pb", "Pb", "Pb", "Pb", "Pb", "Pb", "Pb", "Pb", "Pb", "Pb", "Pb", "Pb", "Pb", "Pb", "Pb", "Pb", "Pb", "Pb"], "cartesian_positions_angstrom": [[-7.969, 6.547, -18.06], [-9.448, 12.524, -17.914], [-5.744, 4.269, -18.122], [-4.612, 7.499, -18.144], [0.611, 2.593, -18.051], [-6.954, 10.029, -18.067], [-2.228, 4.929, -18.089], [-10.426, 9.006, -17.97], [1.759, 5.972, -17.968], [-9.871, 7.094, -15.413], [-0.369, 6.578, -15.804], [-8.806, 13.679, -14.695], [-8.6, 10.429, -15.287], [-4.57, 8.564, -14.706], [-4.399, 5.094, -14.759], [0.003, 3.748, -14.642], [2.27, 4.388, -12.736], [-10.993, 8.91, -12.746], [-6.877, 8.885, -12.821], [-6.684, 4.525, -12.79], [-2.243, 4.416, -12.681], [-6.69, 11.109, -11.098], [-2.171, 6.745, -11.066], [2.271, 2.14, -10.984], [-6.753, 6.747, -11.011], [-2.302, 2.157, -10.994], [-8.893, 11.159, -9.293], [-4.451, 6.709, -9.352], [-0.014, 2.216, -9.32], [-0.022, 6.693, -9.255], [-8.965, 6.686, -9.286], [-8.936, 8.928, -7.84], [-4.466, 4.503, -7.844], [-4.468, 8.919, -7.846], [0.004, -0.011, -7.843], [-0.005, 4.431, -7.832], [-11.169, 8.936, -6.376], [-2.234, 8.936, -6.376], [-6.702, 8.936, -6.376], [2.234, 4.468, -6.376], [-2.234, 4.468, -6.376], [-6.702, 11.169, -4.653], [-2.234, 6.702, -4.653], [-6.702, 6.702, -4.653], [-11.169, 11.169, -4.653], [-2.234, 2.234, -4.653], [-8.936, 6.702, -2.929], [0.0, 6.702, -2.929], [-4.468, 6.702, -2.929], [-8.936, 11.169, -2.929], [0.0, 2.234, -2.929], [-8.936, 8.936, -1.464], [-4.468, 4.468, -1.464], [-4.468, 8.936, -1.464], [0.0, 0.0, -1.464], [0.0, 4.468, -1.464], [-11.169, 8.936, 0.0], [-2.234, 8.936, 0.0], [-6.702, 8.936, 0.0], [2.234, 4.468, 0.0], [-2.234, 4.468, 0.0], [-6.702, 11.169, 1.724], [-2.234, 6.702, 1.724], [-6.702, 6.702, 1.724], [-11.169, 11.169, 1.724], [-2.234, 2.234, 1.724], [-8.936, 6.702, 3.447], [0.0, 6.702, 3.447], [-4.468, 6.702, 3.447], [-8.936, 11.169, 3.447], [0.0, 2.234, 3.447], [-8.936, 8.936, 4.912], [-4.468, 4.468, 4.912], [-4.468, 8.936, 4.912], [0.0, 0.0, 4.912], [0.0, 4.468, 4.912], [-11.169, 8.936, 6.376], [-2.234, 8.936, 6.376], [-6.702, 8.936, 6.376], [2.234, 4.468, 6.376], [-2.234, 4.468, 6.376], [-6.725, 11.168, 8.105], [-2.221, 6.699, 8.097], [-6.655, 6.707, 8.095], [-11.132, 11.172, 8.098], [-2.279, 2.229, 8.104], [0.001, 2.244, 9.765], [-4.442, 6.728, 9.84], [-8.918, 6.745, 9.793], [-0.023, 6.65, 9.851], [-8.93, 11.162, 9.879], [-0.037, 0.067, 11.25], [-4.397, 9.01, 11.251], [-0.057, 4.388, 11.348], [-4.408, 4.453, 11.262], [-8.946, 8.904, 11.34], [2.23, 4.574, 12.733], [-6.611, 8.924, 12.724], [-2.3, 4.262, 12.806], [-11.229, 8.957, 12.784], [-2.171, 8.931, 12.749], [-5.87, 6.678, 14.708], [-7.107, 11.108, 14.804], [-3.484, 1.991, 15.054], [-10.693, 11.308, 14.71], [-2.382, 6.59, 14.737], [-8.813, 7.26, 15.845], [0.015, 3.186, 15.736], [1.365, 4.895, 18.197], [-7.99, 5.211, 18.121], [0.286, 1.244, 18.197], [-7.072, 9.057, 18.243], [-2.444, 3.924, 18.042], [-4.652, 6.321, 18.071], [-1.195, 7.357, 18.0], [-9.613, 11.278, 18.302], [-10.704, 7.92, 18.339], [-6.597, 6.799, 20.873], [-3.278, 7.64, 21.0], [-8.845, 9.388, 20.932], [-5.484, 10.493, 21.075], [1.746, 2.7, 20.923], [-12.707, 8.39, 21.279], [-0.654, 5.355, 20.87], [-1.669, 1.972, 21.028], [-4.226, 4.319, 20.83]]}}, {"contact_face": "(100)", "contact_strains_percent": [-0.0, -0.0], "area_angstrom2": 99.8, "formula": "Cd20Pb42Te47Zn20", "electron_barrier_eV": 0.55, "hole_barrier_eV": 0.92, "interface_energy_J_per_m2": 0.31, "rough_electron_barriers_at_the_semiconductors_upper_and_lower_faces_from_the_field_in_its_middle_eV": [0.64, 0.47], "k_mesh": [4, 4, 1], "largest_force_eV_per_angstrom": 0.083, "relaxation_settled": true, "thickest_mixed_layer_angstrom": 1.6, "contact_atoms": 42, "contact_atoms_over_3.6_angstrom_from_the_semiconductors": 28, "structure_from_the_learned_potential": {"lattice_angstrom": [[4.468, 8.936, 0.0], [-8.936, 4.468, 0.0], [-0.687, 4.958, 43.021]], "species": ["Pb", "Pb", "Pb", "Pb", "Pb", "Pb", "Pb", "Pb", "Pb", "Te", "Te", "Pb", "Pb", "Pb", "Pb", "Pb", "Te", "Te", "Te", "Te", "Te", "Cd", "Cd", "Cd", "Cd", "Cd", "Te", "Te", "Te", "Te", "Te", "Zn", "Zn", "Zn", "Zn", "Zn", "Te", "Te", "Te", "Te", "Te", "Cd", "Cd", "Cd", "Cd", "Cd", "Te", "Te", "Te", "Te", "Te", "Zn", "Zn", "Zn", "Zn", "Zn", "Te", "Te", "Te", "Te", "Te", "Cd", "Cd", "Cd", "Cd", "Cd", "Te", "Te", "Te", "Te", "Te", "Zn", "Zn", "Zn", "Zn", "Zn", "Te", "Te", "Te", "Te", "Te", "Cd", "Cd", "Cd", "Cd", "Cd", "Te", "Te", "Te", "Te", "Te", "Zn", "Zn", "Zn", "Zn", "Zn", "Te", "Te", "Te", "Te", "Te", "Pb", "Pb", "Pb", "Pb", "Pb", "Pb", "Pb", "Pb", "Pb", "Pb", "Pb", "Pb", "Pb", "Pb", "Pb", "Pb", "Pb", "Pb", "Pb", "Pb", "Pb", "Pb", "Pb", "Pb", "Pb", "Pb", "Pb", "Pb"], "cartesian_positions_angstrom": [[0.181, 8.947, -18.605], [-2.086, 4.557, -18.543], [-5.399, 3.531, -18.63], [1.246, 5.633, -18.571], [-1.024, 1.062, -18.676], [-3.2, 7.8, -18.52], [-6.49, 6.787, -18.45], [-4.389, 11.174, -18.604], [-3.265, 2.345, -16.184], [-2.196, 10.669, -16.243], [0.028, 2.159, -15.849], [-0.062, 8.589, -14.813], [-4.367, 8.532, -14.914], [-4.377, 12.757, -14.686], [-4.358, 5.131, -14.892], [0.081, 5.001, -14.721], [2.198, 8.922, -12.729], [-6.574, 4.476, -12.812], [-2.274, 8.881, -12.723], [-6.621, 8.96, -12.759], [-2.225, 4.556, -12.787], [-2.202, 11.187, -11.051], [-2.242, 2.258, -11.066], [2.248, 6.725, -10.981], [-6.756, 6.697, -11.05], [-2.229, 6.702, -10.939], [-4.43, 11.173, -9.311], [0.01, 11.174, -9.317], [-0.026, 2.24, -9.32], [-4.515, 6.698, -9.311], [0.015, 6.693, -9.273], [-4.47, 4.469, -7.83], [-4.466, 8.933, -7.832], [0.002, 0.002, -7.832], [0.001, 4.459, -7.817], [0.003, 8.941, -7.825], [-6.702, 4.468, -6.376], [2.234, 4.468, -6.376], [2.234, 8.936, -6.376], [-2.234, 4.468, -6.376], [-2.234, 8.936, -6.376], [-2.234, 11.169, -4.653], [-6.702, 6.702, -4.653], [2.234, 6.702, -4.653], [-2.234, 2.234, -4.653], [-2.234, 6.702, -4.653], [0.0, 11.169, -2.929], [-4.468, 6.702, -2.929], [-4.468, 11.169, -2.929], [0.0, 2.234, -2.929], [0.0, 6.702, -2.929], [-4.468, 4.468, -1.464], [-4.468, 8.936, -1.464], [0.0, 0.0, -1.464], [0.0, 4.468, -1.464], [0.0, 8.936, -1.464], [-6.702, 4.468, 0.0], [2.234, 4.468, 0.0], [2.234, 8.936, 0.0], [-2.234, 4.468, 0.0], [-2.234, 8.936, 0.0], [-2.234, 11.169, 1.724], [-6.702, 6.702, 1.724], [2.234, 6.702, 1.724], [-2.234, 2.234, 1.724], [-2.234, 6.702, 1.724], [0.0, 11.169, 3.447], [-4.468, 6.702, 3.447], [-4.468, 11.169, 3.447], [0.0, 2.234, 3.447], [0.0, 6.702, 3.447], [-4.468, 4.468, 4.912], [-4.468, 8.936, 4.912], [0.0, 0.0, 4.912], [0.0, 4.468, 4.912], [0.0, 8.936, 4.912], [-6.702, 4.468, 6.376], [2.234, 4.468, 6.376], [2.234, 8.936, 6.376], [-2.234, 4.468, 6.376], [-2.234, 8.936, 6.376], [-2.22, 11.17, 8.095], [-6.699, 6.701, 8.095], [2.246, 6.699, 8.084], [-2.225, 2.234, 8.105], [-2.225, 6.704, 8.083], [0.008, 6.696, 9.796], [0.016, 2.177, 9.839], [-4.472, 2.274, 9.839], [-4.454, 6.738, 9.828], [-4.467, 11.116, 9.83], [0.037, 8.923, 11.241], [-0.024, 4.465, 11.238], [-4.476, 13.305, 11.301], [-4.451, 4.546, 11.296], [-4.461, 8.925, 11.321], [2.225, 9.087, 12.801], [-2.215, 4.292, 12.791], [2.193, 4.439, 12.782], [-2.18, 8.94, 12.784], [-6.696, 4.461, 12.84], [0.473, 2.225, 14.113], [-0.483, 11.166, 14.121], [1.67, 6.782, 14.661], [-1.641, 6.59, 14.649], [-5.011, 10.56, 16.994], [-3.885, 7.21, 16.965], [2.869, 9.468, 16.954], [-2.825, 3.854, 16.96], [-1.714, 11.665, 17.122], [-7.182, 6.139, 17.096], [-0.45, 8.603, 17.085], [0.467, 4.704, 17.053], [-2.756, 9.396, 19.427], [-1.65, 6.123, 19.281], [1.696, 7.182, 19.289], [-6.149, 8.372, 19.422], [-4.939, 4.982, 19.38], [0.635, 10.605, 19.432], [-0.559, 2.705, 19.443], [-3.95, 12.826, 19.375], [-3.928, 7.263, 22.043], [-2.864, 3.861, 21.997], [0.599, 5.024, 22.073], [-7.268, 6.119, 22.163], [-1.657, 11.676, 22.028], [-0.535, 8.332, 22.189], [2.778, 9.403, 22.104], [-4.952, 10.677, 22.049]]}, "structure_relaxed_in_r2scan": {"lattice_angstrom": [[4.468, 8.936, 0.0], [-8.936, 4.468, 0.0], [-0.683, 5.005, 43.049]], "species": ["Pb", "Pb", "Pb", "Pb", "Pb", "Pb", "Pb", "Pb", "Pb", "Te", "Te", "Pb", "Pb", "Pb", "Pb", "Pb", "Te", "Te", "Te", "Te", "Te", "Cd", "Cd", "Cd", "Cd", "Cd", "Te", "Te", "Te", "Te", "Te", "Zn", "Zn", "Zn", "Zn", "Zn", "Te", "Te", "Te", "Te", "Te", "Cd", "Cd", "Cd", "Cd", "Cd", "Te", "Te", "Te", "Te", "Te", "Zn", "Zn", "Zn", "Zn", "Zn", "Te", "Te", "Te", "Te", "Te", "Cd", "Cd", "Cd", "Cd", "Cd", "Te", "Te", "Te", "Te", "Te", "Zn", "Zn", "Zn", "Zn", "Zn", "Te", "Te", "Te", "Te", "Te", "Cd", "Cd", "Cd", "Cd", "Cd", "Te", "Te", "Te", "Te", "Te", "Zn", "Zn", "Zn", "Zn", "Zn", "Te", "Te", "Te", "Te", "Te", "Pb", "Pb", "Pb", "Pb", "Pb", "Pb", "Pb", "Pb", "Pb", "Pb", "Pb", "Pb", "Pb", "Pb", "Pb", "Pb", "Pb", "Pb", "Pb", "Pb", "Pb", "Pb", "Pb", "Pb", "Pb", "Pb", "Pb", "Pb"], "cartesian_positions_angstrom": [[0.221, 8.906, -18.585], [-2.052, 4.568, -18.503], [-5.394, 3.548, -18.534], [1.214, 5.598, -18.575], [-1.072, 1.054, -18.712], [-3.24, 7.759, -18.464], [-6.445, 6.778, -18.48], [-4.411, 11.122, -18.584], [-3.201, 2.355, -16.209], [-2.269, 10.67, -16.258], [0.08, 2.23, -15.869], [-0.094, 8.62, -14.934], [-4.369, 8.488, -14.905], [-4.391, 12.83, -14.691], [-4.344, 5.122, -14.884], [0.08, 5.018, -14.676], [2.167, 8.903, -12.745], [-6.571, 4.486, -12.801], [-2.262, 8.892, -12.731], [-6.604, 8.967, -12.736], [-2.225, 4.544, -12.754], [-2.204, 11.183, -11.069], [-2.25, 2.224, -11.084], [2.254, 6.73, -10.988], [-6.777, 6.697, -11.059], [-2.229, 6.717, -10.957], [-4.426, 11.178, -9.308], [0.008, 11.175, -9.317], [-0.04, 2.238, -9.313], [-4.517, 6.701, -9.316], [0.015, 6.696, -9.269], [-4.471, 4.475, -7.845], [-4.467, 8.932, -7.848], [0.0, 0.001, -7.842], [-0.001, 4.461, -7.83], [0.002, 8.944, -7.838], [-6.702, 4.468, -6.376], [2.234, 4.468, -6.376], [2.234, 8.936, -6.376], [-2.234, 4.468, -6.376], [-2.234, 8.936, -6.376], [-2.234, 11.169, -4.653], [-6.702, 6.702, -4.653], [2.234, 6.702, -4.653], [-2.234, 2.234, -4.653], [-2.234, 6.702, -4.653], [0.0, 11.169, -2.929], [-4.468, 6.702, -2.929], [-4.468, 11.169, -2.929], [0.0, 2.234, -2.929], [0.0, 6.702, -2.929], [-4.468, 4.468, -1.464], [-4.468, 8.936, -1.464], [0.0, 0.0, -1.464], [0.0, 4.468, -1.464], [0.0, 8.936, -1.464], [-6.702, 4.468, 0.0], [2.234, 4.468, 0.0], [2.234, 8.936, 0.0], [-2.234, 4.468, 0.0], [-2.234, 8.936, 0.0], [-2.234, 11.169, 1.724], [-6.702, 6.702, 1.724], [2.234, 6.702, 1.724], [-2.234, 2.234, 1.724], [-2.234, 6.702, 1.724], [0.0, 11.169, 3.447], [-4.468, 6.702, 3.447], [-4.468, 11.169, 3.447], [0.0, 2.234, 3.447], [0.0, 6.702, 3.447], [-4.468, 4.468, 4.912], [-4.468, 8.936, 4.912], [0.0, 0.0, 4.912], [0.0, 4.468, 4.912], [0.0, 8.936, 4.912], [-6.702, 4.468, 6.376], [2.234, 4.468, 6.376], [2.234, 8.936, 6.376], [-2.234, 4.468, 6.376], [-2.234, 8.936, 6.376], [-2.223, 11.168, 8.109], [-6.709, 6.702, 8.109], [2.245, 6.7, 8.096], [-2.23, 2.234, 8.124], [-2.237, 6.703, 8.097], [0.004, 6.69, 9.788], [0.013, 2.166, 9.843], [-4.477, 2.282, 9.841], [-4.463, 6.733, 9.835], [-4.469, 11.114, 9.836], [0.024, 8.917, 11.24], [-0.02, 4.464, 11.246], [-4.451, 13.291, 11.336], [-4.489, 4.554, 11.335], [-4.476, 8.922, 11.352], [2.218, 9.065, 12.782], [-2.221, 4.292, 12.775], [2.169, 4.426, 12.81], [-2.175, 8.935, 12.789], [-6.706, 4.457, 12.895], [0.39, 2.238, 14.128], [-0.432, 11.124, 14.11], [1.691, 6.793, 14.72], [-1.664, 6.569, 14.689], [-4.844, 10.65, 16.965], [-3.942, 7.202, 16.987], [2.805, 9.43, 16.914], [-2.766, 3.847, 16.885], [-1.748, 11.722, 17.08], [-7.144, 6.131, 17.118], [-0.416, 8.722, 16.979], [0.396, 4.592, 16.944], [-2.698, 9.402, 19.402], [-1.602, 6.154, 19.258], [1.679, 7.178, 19.22], [-6.196, 8.374, 19.486], [-4.836, 4.95, 19.405], [0.658, 10.619, 19.368], [-0.566, 2.687, 19.406], [-3.977, 12.87, 19.394], [-3.984, 7.219, 22.018], [-2.898, 3.879, 21.974], [0.61, 5.042, 22.104], [-7.245, 6.136, 22.2], [-1.689, 11.739, 22.039], [-0.553, 8.349, 22.137], [2.772, 9.41, 22.1], [-4.927, 10.672, 22.108]]}}, {"contact_face": "(110)", "contact_strains_percent": [-0.0, -5.8], "area_angstrom2": 99.8, "formula": "Cd20Pb38Te46Zn20", "electron_barrier_eV": 0.61, "hole_barrier_eV": 0.87, "interface_energy_J_per_m2": 0.26, "rough_electron_barriers_at_the_semiconductors_upper_and_lower_faces_from_the_field_in_its_middle_eV": [0.67, 0.54], "k_mesh": [4, 4, 1], "largest_force_eV_per_angstrom": 0.054, "relaxation_settled": true, "thickest_mixed_layer_angstrom": 1.5, "contact_atoms": 38, "contact_atoms_over_3.6_angstrom_from_the_semiconductors": 26, "structure_from_the_learned_potential": {"lattice_angstrom": [[4.468, 8.936, 0.0], [-8.936, 4.468, 0.0], [2.859, -2.671, 40.971]], "species": ["Pb", "Pb", "Pb", "Pb", "Pb", "Te", "Pb", "Pb", "Pb", "Pb", "Pb", "Te", "Te", "Te", "Te", "Te", "Cd", "Cd", "Cd", "Cd", "Cd", "Te", "Te", "Te", "Te", "Te", "Zn", "Zn", "Zn", "Zn", "Zn", "Te", "Te", "Te", "Te", "Te", "Cd", "Cd", "Cd", "Cd", "Cd", "Te", "Te", "Te", "Te", "Te", "Zn", "Zn", "Zn", "Zn", "Zn", "Te", "Te", "Te", "Te", "Te", "Cd", "Cd", "Cd", "Cd", "Cd", "Te", "Te", "Te", "Te", "Te", "Zn", "Zn", "Zn", "Zn", "Zn", "Te", "Te", "Te", "Te", "Te", "Cd", "Cd", "Cd", "Cd", "Cd", "Te", "Te", "Te", "Te", "Te", "Zn", "Zn", "Zn", "Zn", "Zn", "Te", "Te", "Te", "Te", "Te", "Pb", "Pb", "Pb", "Pb", "Pb", "Pb", "Pb", "Pb", "Pb", "Pb", "Pb", "Pb", "Pb", "Pb", "Pb", "Pb", "Pb", "Pb", "Pb", "Pb", "Pb", "Pb", "Pb", "Pb", "Pb", "Pb", "Pb", "Pb"], "cartesian_positions_angstrom": [[-2.511, 9.09, -17.14], [-2.18, 2.858, -17.003], [-5.345, 4.574, -17.8], [-5.575, 10.28, -16.894], [0.519, 7.552, -16.868], [0.926, 2.166, -16.05], [-4.675, 7.907, -14.753], [0.052, 10.11, -14.93], [-4.44, 4.539, -14.572], [0.109, 4.806, -14.755], [-4.367, 12.957, -14.753], [-2.256, 8.907, -12.992], [-6.648, 8.972, -12.663], [2.204, 9.031, -12.9], [-2.122, 4.477, -12.652], [-6.736, 4.415, -12.591], [-2.205, 6.837, -11.064], [-2.276, 10.966, -11.047], [-6.742, 6.738, -10.945], [-2.198, 2.186, -10.99], [2.244, 6.844, -11.049], [-4.44, 6.703, -9.322], [-0.018, 11.144, -9.339], [0.011, 6.733, -9.321], [-4.479, 11.166, -9.304], [-0.016, 2.233, -9.242], [-4.466, 4.455, -7.851], [-4.474, 8.926, -7.833], [0.006, -0.018, -7.811], [0.0, 4.5, -7.824], [0.004, 8.945, -7.828], [-6.702, 4.468, -6.376], [2.234, 4.468, -6.376], [2.234, 8.936, -6.376], [-2.234, 4.468, -6.376], [-2.234, 8.936, -6.376], [-2.234, 11.169, -4.653], [-6.702, 6.702, -4.653], [2.234, 6.702, -4.653], [-2.234, 2.234, -4.653], [-2.234, 6.702, -4.653], [0.0, 11.169, -2.929], [-4.468, 6.702, -2.929], [-4.468, 11.169, -2.929], [0.0, 2.234, -2.929], [0.0, 6.702, -2.929], [-4.468, 4.468, -1.464], [-4.468, 8.936, -1.464], [0.0, 0.0, -1.464], [0.0, 4.468, -1.464], [0.0, 8.936, -1.464], [-6.702, 4.468, 0.0], [2.234, 4.468, 0.0], [2.234, 8.936, 0.0], [-2.234, 4.468, 0.0], [-2.234, 8.936, 0.0], [-2.234, 11.169, 1.724], [-6.702, 6.702, 1.724], [2.234, 6.702, 1.724], [-2.234, 2.234, 1.724], [-2.234, 6.702, 1.724], [0.0, 11.169, 3.447], [-4.468, 6.702, 3.447], [-4.468, 11.169, 3.447], [0.0, 2.234, 3.447], [0.0, 6.702, 3.447], [-4.468, 4.468, 4.912], [-4.468, 8.936, 4.912], [0.0, 0.0, 4.912], [0.0, 4.468, 4.912], [0.0, 8.936, 4.912], [-6.702, 4.468, 6.376], [2.234, 4.468, 6.376], [2.234, 8.936, 6.376], [-2.234, 4.468, 6.376], [-2.234, 8.936, 6.376], [-2.23, 11.173, 8.094], [-6.698, 6.702, 8.096], [2.246, 6.701, 8.096], [-2.236, 2.232, 8.088], [-2.211, 6.702, 8.092], [-4.452, 6.64, 9.812], [0.003, 11.109, 9.83], [-4.462, 11.206, 9.835], [-0.01, 2.279, 9.824], [0.014, 6.708, 9.844], [-4.426, 8.911, 11.194], [-4.42, 4.391, 11.286], [-0.049, 0.068, 11.292], [-0.094, 4.502, 11.312], [0.045, 8.903, 11.34], [-6.654, 8.887, 12.652], [-6.709, 4.431, 12.71], [-2.252, 8.863, 12.762], [2.24, 9.104, 12.841], [-2.264, 4.325, 12.863], [2.83, 6.692, 14.58], [-6.07, 6.669, 14.754], [-2.836, 11.181, 14.718], [-2.708, 6.592, 14.769], [-0.17, 3.362, 15.417], [1.995, 10.141, 15.957], [0.253, 6.37, 16.543], [-4.983, 3.214, 16.778], [-8.248, 4.922, 16.857], [-5.499, 9.108, 17.237], [-0.29, 9.243, 18.42], [-2.306, 4.658, 18.087], [-3.159, 10.88, 18.75], [-5.395, 6.062, 18.445], [2.728, 7.761, 18.437], [0.68, 3.338, 18.622], [-2.838, 7.581, 19.866], [-4.92, 3.353, 20.358], [-5.688, 9.16, 20.594], [-7.97, 4.933, 20.487], [0.213, 6.188, 20.327], [-2.079, 1.826, 19.9], [-5.216, 6.26, 22.195], [-3.199, 10.818, 22.241], [0.722, 3.223, 22.71], [2.72, 7.799, 22.026], [-2.209, 4.947, 22.067], [-0.489, 9.098, 21.953]]}, "structure_relaxed_in_r2scan": {"lattice_angstrom": [[4.468, 8.936, 0.0], [-8.936, 4.468, 0.0], [2.798, -2.631, 40.919]], "species": ["Pb", "Pb", "Pb", "Pb", "Pb", "Te", "Pb", "Pb", "Pb", "Pb", "Pb", "Te", "Te", "Te", "Te", "Te", "Cd", "Cd", "Cd", "Cd", "Cd", "Te", "Te", "Te", "Te", "Te", "Zn", "Zn", "Zn", "Zn", "Zn", "Te", "Te", "Te", "Te", "Te", "Cd", "Cd", "Cd", "Cd", "Cd", "Te", "Te", "Te", "Te", "Te", "Zn", "Zn", "Zn", "Zn", "Zn", "Te", "Te", "Te", "Te", "Te", "Cd", "Cd", "Cd", "Cd", "Cd", "Te", "Te", "Te", "Te", "Te", "Zn", "Zn", "Zn", "Zn", "Zn", "Te", "Te", "Te", "Te", "Te", "Cd", "Cd", "Cd", "Cd", "Cd", "Te", "Te", "Te", "Te", "Te", "Zn", "Zn", "Zn", "Zn", "Zn", "Te", "Te", "Te", "Te", "Te", "Pb", "Pb", "Pb", "Pb", "Pb", "Pb", "Pb", "Pb", "Pb", "Pb", "Pb", "Pb", "Pb", "Pb", "Pb", "Pb", "Pb", "Pb", "Pb", "Pb", "Pb", "Pb", "Pb", "Pb", "Pb", "Pb", "Pb", "Pb"], "cartesian_positions_angstrom": [[-2.648, 9.092, -17.179], [-2.378, 3.032, -16.985], [-5.309, 4.558, -17.79], [-5.685, 10.282, -17.211], [0.434, 7.612, -16.828], [1.19, 2.182, -16.013], [-4.812, 7.924, -14.826], [0.002, 9.971, -14.74], [-4.376, 4.692, -14.548], [0.05, 4.796, -14.846], [-4.323, 12.981, -14.845], [-2.337, 8.911, -12.95], [-6.719, 8.966, -12.672], [2.271, 8.988, -12.889], [-2.094, 4.45, -12.62], [-6.718, 4.406, -12.619], [-2.187, 6.817, -11.071], [-2.273, 10.988, -11.052], [-6.763, 6.724, -10.98], [-2.191, 2.143, -10.993], [2.258, 6.797, -11.042], [-4.448, 6.704, -9.344], [-0.012, 11.143, -9.341], [0.02, 6.737, -9.313], [-4.47, 11.165, -9.291], [-0.011, 2.229, -9.231], [-4.466, 4.465, -7.87], [-4.475, 8.913, -7.846], [0.006, -0.022, -7.814], [-0.001, 4.503, -7.832], [0.003, 8.951, -7.834], [-6.702, 4.468, -6.376], [2.234, 4.468, -6.376], [2.234, 8.936, -6.376], [-2.234, 4.468, -6.376], [-2.234, 8.936, -6.376], [-2.234, 11.169, -4.653], [-6.702, 6.702, -4.653], [2.234, 6.702, -4.653], [-2.234, 2.234, -4.653], [-2.234, 6.702, -4.653], [0.0, 11.169, -2.929], [-4.468, 6.702, -2.929], [-4.468, 11.169, -2.929], [0.0, 2.234, -2.929], [0.0, 6.702, -2.929], [-4.468, 4.468, -1.464], [-4.468, 8.936, -1.464], [0.0, 0.0, -1.464], [0.0, 4.468, -1.464], [0.0, 8.936, -1.464], [-6.702, 4.468, 0.0], [2.234, 4.468, 0.0], [2.234, 8.936, 0.0], [-2.234, 4.468, 0.0], [-2.234, 8.936, 0.0], [-2.234, 11.169, 1.724], [-6.702, 6.702, 1.724], [2.234, 6.702, 1.724], [-2.234, 2.234, 1.724], [-2.234, 6.702, 1.724], [0.0, 11.169, 3.447], [-4.468, 6.702, 3.447], [-4.468, 11.169, 3.447], [0.0, 2.234, 3.447], [0.0, 6.702, 3.447], [-4.468, 4.468, 4.912], [-4.468, 8.936, 4.912], [0.0, 0.0, 4.912], [0.0, 4.468, 4.912], [0.0, 8.936, 4.912], [-6.702, 4.468, 6.376], [2.234, 4.468, 6.376], [2.234, 8.936, 6.376], [-2.234, 4.468, 6.376], [-2.234, 8.936, 6.376], [-2.233, 11.175, 8.105], [-6.695, 6.701, 8.108], [2.251, 6.699, 8.107], [-2.236, 2.231, 8.101], [-2.217, 6.7, 8.103], [-4.451, 6.627, 9.817], [0.003, 11.117, 9.83], [-4.457, 11.218, 9.836], [-0.006, 2.286, 9.822], [0.015, 6.719, 9.839], [-4.41, 8.912, 11.189], [-4.419, 4.387, 11.316], [-0.052, 0.08, 11.31], [-0.104, 4.518, 11.321], [0.057, 8.912, 11.35], [-6.645, 8.897, 12.618], [-6.715, 4.42, 12.728], [-2.244, 8.848, 12.752], [2.236, 9.135, 12.854], [-2.25, 4.322, 12.873], [2.857, 6.707, 14.535], [-6.022, 6.705, 14.721], [-2.847, 11.124, 14.722], [-2.709, 6.583, 14.796], [-0.171, 3.335, 15.43], [2.033, 10.196, 16.035], [0.314, 6.309, 16.637], [-5.042, 3.274, 16.81], [-8.085, 4.947, 16.924], [-5.617, 9.127, 17.293], [-0.349, 9.156, 18.212], [-2.313, 4.631, 18.029], [-3.175, 10.796, 18.928], [-5.293, 6.149, 18.417], [2.882, 7.814, 18.36], [0.7, 3.295, 18.666], [-2.913, 7.592, 20.128], [-4.965, 3.434, 20.277], [-5.745, 9.093, 20.67], [-8.083, 4.883, 20.352], [0.283, 6.292, 20.215], [-2.197, 1.758, 19.779], [-5.361, 5.949, 22.289], [-3.241, 10.923, 22.455], [0.706, 3.327, 22.657], [2.618, 7.852, 21.993], [-2.128, 4.924, 21.859], [-0.442, 9.27, 21.616]]}}, {"contact_face": "(311)", "contact_strains_percent": [3.2, -6.6], "area_angstrom2": 59.9, "formula": "Cd12Pb27Te30Zn12", "electron_barrier_eV": 0.85, "hole_barrier_eV": 0.62, "interface_energy_J_per_m2": 0.31, "k_mesh": [4, 4, 1], "largest_force_eV_per_angstrom": 0.208, "relaxation_settled": true, "thickest_mixed_layer_angstrom": 2.9, "contact_atoms": 27, "contact_atoms_over_3.6_angstrom_from_the_semiconductors": 15, "structure_from_the_learned_potential": {"lattice_angstrom": [[4.468, 4.468, 0.0], [-8.936, 4.468, 0.0], [2.137, -1.046, 44.854]], "species": ["Pb", "Pb", "Pb", "Pb", "Te", "Pb", "Pb", "Te", "Pb", "Pb", "Te", "Te", "Te", "Cd", "Cd", "Cd", "Te", "Te", "Te", "Zn", "Zn", "Zn", "Te", "Te", "Te", "Cd", "Cd", "Cd", "Te", "Te", "Te", "Zn", "Zn", "Zn", "Te", "Te", "Te", "Cd", "Cd", "Cd", "Te", "Te", "Te", "Zn", "Zn", "Zn", "Te", "Te", "Te", "Cd", "Cd", "Cd", "Te", "Te", "Te", "Zn", "Zn", "Zn", "Te", "Te", "Te", "Pb", "Pb", "Te", "Pb", "Pb", "Pb", "Pb", "Pb", "Pb", "Pb", "Pb", "Pb", "Pb", "Pb", "Pb", "Pb", "Pb", "Pb", "Pb", "Pb"], "cartesian_positions_angstrom": [[-5.623, 6.424, -18.812], [-2.806, 4.868, -19.382], [0.158, 3.281, -18.742], [2.796, 4.497, -16.77], [-1.529, 6.505, -17.052], [-7.152, 4.781, -16.496], [-2.969, 3.002, -16.728], [0.149, 3.011, -15.652], [-4.462, 7.427, -14.157], [-0.124, 5.622, -14.134], [-6.553, 4.393, -12.941], [-2.603, 4.539, -12.823], [2.353, 4.476, -12.596], [-6.782, 6.555, -11.065], [-2.125, 2.402, -11.028], [-2.241, 6.716, -11.01], [-4.437, 2.239, -9.334], [-4.508, 6.688, -9.319], [0.02, 2.237, -9.249], [-4.465, 4.463, -7.852], [-0.011, -0.034, -7.836], [0.011, 4.499, -7.834], [-6.702, 4.468, -6.376], [2.234, 4.468, -6.376], [-2.234, 4.468, -6.376], [-2.234, 6.702, -4.653], [-6.702, 6.702, -4.653], [-2.234, 2.234, -4.653], [-4.468, 2.234, -2.929], [-4.468, 6.702, -2.929], [0.0, 2.234, -2.929], [-4.468, 4.468, -1.464], [0.0, 0.0, -1.464], [0.0, 4.468, -1.464], [-6.702, 4.468, 0.0], [2.234, 4.468, 0.0], [-2.234, 4.468, 0.0], [-2.234, 6.702, 1.724], [-6.702, 6.702, 1.724], [-2.234, 2.234, 1.724], [-4.468, 2.234, 3.447], [-4.468, 6.702, 3.447], [0.0, 2.234, 3.447], [-4.468, 4.468, 4.912], [0.0, 0.0, 4.912], [0.0, 4.468, 4.912], [-6.702, 4.468, 6.376], [2.234, 4.468, 6.376], [-2.234, 4.468, 6.376], [-2.226, 6.702, 8.101], [-6.671, 6.708, 8.094], [-2.248, 2.228, 8.094], [0.006, 2.227, 9.798], [-4.458, 6.679, 9.839], [0.003, 6.705, 9.842], [-8.809, 4.479, 11.245], [-0.125, 4.437, 11.256], [-4.454, 4.453, 11.359], [2.248, 4.44, 12.584], [-6.689, 4.266, 12.861], [-2.246, 4.697, 12.846], [-6.209, 6.646, 14.57], [-2.666, 2.253, 14.492], [0.009, 2.328, 15.911], [-0.244, 5.467, 16.906], [-2.887, 6.983, 15.968], [5.178, 4.746, 18.291], [-4.984, 4.488, 17.396], [-2.28, 2.82, 18.453], [0.546, 4.432, 19.856], [-5.93, 6.632, 19.728], [-2.576, 6.127, 19.347], [-3.045, 8.894, 21.876], [3.154, 6.248, 21.447], [0.035, 7.912, 20.876], [1.47, 3.473, 22.932], [-1.56, 5.093, 22.392], [-4.693, 6.097, 22.994], [1.1, 6.718, 24.0], [-1.789, 8.092, 25.032], [4.021, 4.89, 25.042]]}, "structure_relaxed_in_r2scan": {"lattice_angstrom": [[4.468, 4.468, 0.0], [-8.936, 4.468, 0.0], [2.236, -1.03, 44.738]], "species": ["Pb", "Pb", "Pb", "Pb", "Te", "Pb", "Pb", "Te", "Pb", "Pb", "Te", "Te", "Te", "Cd", "Cd", "Cd", "Te", "Te", "Te", "Zn", "Zn", "Zn", "Te", "Te", "Te", "Cd", "Cd", "Cd", "Te", "Te", "Te", "Zn", "Zn", "Zn", "Te", "Te", "Te", "Cd", "Cd", "Cd", "Te", "Te", "Te", "Zn", "Zn", "Zn", "Te", "Te", "Te", "Cd", "Cd", "Cd", "Te", "Te", "Te", "Zn", "Zn", "Zn", "Te", "Te", "Te", "Pb", "Pb", "Te", "Pb", "Pb", "Pb", "Pb", "Pb", "Pb", "Pb", "Pb", "Pb", "Pb", "Pb", "Pb", "Pb", "Pb", "Pb", "Pb", "Pb"], "cartesian_positions_angstrom": [[-5.606, 5.903, -18.93], [-2.256, 4.919, -19.84], [0.443, 3.265, -19.045], [2.94, 5.59, -16.533], [-1.96, 6.167, -16.964], [-7.213, 4.674, -16.281], [-3.986, 3.672, -17.173], [0.788, 3.295, -16.001], [-4.547, 7.386, -14.048], [-0.115, 5.699, -14.242], [-6.596, 4.377, -12.875], [-2.513, 4.473, -12.885], [2.272, 4.487, -12.574], [-6.811, 6.557, -11.042], [-2.125, 2.395, -11.013], [-2.225, 6.616, -11.034], [-4.441, 2.24, -9.335], [-4.497, 6.677, -9.342], [0.008, 2.237, -9.223], [-4.471, 4.466, -7.855], [-0.01, -0.051, -7.841], [0.011, 4.51, -7.829], [-6.702, 4.468, -6.376], [2.234, 4.468, -6.376], [-2.234, 4.468, -6.376], [-2.234, 6.702, -4.653], [-6.702, 6.702, -4.653], [-2.234, 2.234, -4.653], [-4.468, 2.234, -2.929], [-4.468, 6.702, -2.929], [0.0, 2.234, -2.929], [-4.468, 4.468, -1.464], [0.0, 0.0, -1.464], [0.0, 4.468, -1.464], [-6.702, 4.468, 0.0], [2.234, 4.468, 0.0], [-2.234, 4.468, 0.0], [-2.234, 6.702, 1.724], [-6.702, 6.702, 1.724], [-2.234, 2.234, 1.724], [-4.468, 2.234, 3.447], [-4.468, 6.702, 3.447], [0.0, 2.234, 3.447], [-4.468, 4.468, 4.912], [0.0, 0.0, 4.912], [0.0, 4.468, 4.912], [-6.702, 4.468, 6.376], [2.234, 4.468, 6.376], [-2.234, 4.468, 6.376], [-2.223, 6.702, 8.108], [-6.659, 6.709, 8.099], [-2.259, 2.227, 8.099], [0.011, 2.209, 9.783], [-4.447, 6.714, 9.853], [0.001, 6.735, 9.849], [-8.75, 4.501, 11.306], [-0.096, 4.426, 11.216], [-4.432, 4.507, 11.367], [2.247, 4.441, 12.566], [-6.635, 4.315, 12.914], [-2.198, 4.692, 12.822], [-6.433, 6.726, 14.683], [-2.998, 2.269, 14.338], [-0.334, 2.062, 15.817], [-0.487, 5.236, 16.765], [-3.204, 6.832, 15.987], [4.849, 4.651, 18.207], [-5.284, 4.183, 17.4], [-2.473, 2.609, 18.214], [0.64, 4.521, 19.774], [-5.999, 6.579, 19.503], [-2.727, 5.892, 19.134], [-3.181, 9.084, 22.28], [3.399, 6.45, 21.024], [-0.266, 7.825, 20.599], [2.21, 3.636, 22.399], [-1.436, 5.155, 22.271], [-4.526, 5.843, 22.742], [1.204, 7.066, 23.56], [-2.047, 7.912, 25.429], [4.051, 5.118, 25.091]]}}], "notes_on_the_results": {"notes": ["in cells 1, 2, 3 and 4 the two interfaces together are rich in the semiconductor's anions, as the search could choose among a face's endings and add atoms; a real contact with fewer to draw on could have another barrier", "in 2 of its 4 cells the two crystals have mixed, so the interface isn't abrupt: the barrier there is that of the mixed layer found, and not of the contact's own crystal and face, and the interface energy includes the heat of that reaction, as far as this thin cell and short search let it go", "the search could add or remove atoms at the chemical potentials given, as if from a reservoir, and the interface energy includes what that gained; had the two crystals been their only source, with pure elements left over or the alloy's proportions shifted, the same cells would give 0.63 J/m², or less if those elements reacted in turn", "along (001) this ordered alloy is a stack of pure planes, and the search tried only three of each face's four endings, so which parent compound's layer meets the contact, and a surplus of up to a plane, may come from that limit or from only a slight preference"]}, "run_times": ["structure search with the learned potential PET-MAD, 5 runs (81 to 132 atoms): 359 to 668 s each on 16 vCPUs (AMD EPYC).", "r²SCAN relaxation in our DFT code, 4 runs (81 to 129 atoms): 250 to 473 s each on 16 vCPUs (AMD EPYC).", "r²SCAN single point in our DFT code (126 atoms): 377 s on 60 vCPUs (Intel Xeon).", "r²SCAN single point in our DFT code, 2 runs (124 to 129 atoms): 192 to 249 s each on 60 vCPUs (AMD EPYC, Intel Xeon).", "r²SCAN single point in our DFT code (81 atoms): 114 s on 16 vCPUs (AMD EPYC)."]}